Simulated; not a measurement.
{"series": "F, at the dangling bond that H127 leaves in a stack of SiO₂ on Si(110), and in stacks of the same bonding, by the channel's share of Ge", "what_changes": "the channel's share of Ge", "about": "These values are gathered from the members' own records, and the series may have further members that aren't given here. A pair of members is compared in the methods that have both. The methods disagree on it if two put it in opposite orders, each by more than any stated margin, and it's otherwise too close to tell if one is within that margin. Signs are counted likewise. A percentage is null where the mean size is within the margin. Agreement between methods doesn't show that they're right.", "quantities": [{"quantity": "the binding energy against the free atoms or radicals, in eV, with the Fermi level at mid-gap in the material that each member names", "methods_and_checks": [{"for": ["0%: a dangling bond on Si, backed by three O, with Si"], "about": "Plane-wave PAW DFT, with waves that fade out about a cutoff of 510 eV and end at 561, the one k-point (¼, ¼, ¼) and 0.01 eV of Gaussian smearing. The meta-GGA r²SCAN and the screened hybrid HSE06 each relaxed all the atoms, at a fixed lattice. The learned potential PET-MAD proposed the forms. Each defect is in its lowest held charge, and a group such as OH is whole unless a note says otherwise. A layer's band edges are calculated apart, in the same functional on a k-mesh, and lined up by the potential at its inner atoms. They are the bulk material's, and lack a thin layer's confinement, though a monolayer's are those of the lone sheet. A crystal's have r²SCAN's shift from spin–orbit coupling, which nothing else has, and a glass's lie in the tails of its bands. Against 10 measured activation energies of H₂'s reaction with dangling bonds and of the H's loss, with zero-point terms, HSE06 was 0.35 eV off on average (16% of their size). That missed our marks, but beat predicting no change between like cases. The others' mean misses were: HISS 0.36 eV (17%), r²SCAN 0.39 eV (18%). At the Si and Ge of a channel, its barriers counted from H₂ in the gas were on average 0.33 eV too low (21%), and its energies to free an H atom 0.48 eV too high (18%). Some of the measured barriers count from H₂ dissolved in the oxide, which could move that first error by 0.1 eV (6%) either way. Those are all in Si, SiGe, SiC or SiO₂, and no other material's, passivant's or step's energy was checked. r²SCAN's anharmonic X–H stretches were on average 2.6% from 12 measured ones, some of them on free surfaces. That failed our check, as it did no better between like cases than predicting no change. Against 10 measured levels of dangling bonds at Si and SiC under SiO₂, HSE06 was 0.58 eV off on average (28% of the gap). That failed our check, as it did no better between like cases than predicting no change. On Si its +1/0 levels were on average 0.31 eV too low (28%), and its 0/−1 levels 0.13 eV too high (12%). On SiC those of a C adatom over a second-layer C, which may not be the measured centre, were 2.01 eV too high (62%). Against 46 measured levels of main-group defects in bulk crystals, placed in the middle of such stacks' channels, HSE06 gave a value for 43, and was 0.13 eV off on average (7% of the gap). That missed our marks, but beat predicting no change between like cases. Against 24 measured levels of transition metals placed likewise, HSE06 was 0.18 eV off on average (13% of the gap). That passed our check. Against 9 measured levels in insulators, which are less surely assigned, HSE06 gave a value for 7, and was 0.54 eV off on average (8% of the insulator's calculated gap), mostly too low. That missed our marks, but beat predicting no change between like cases. Against 36 measured valence offsets at insulators, HSE06 was 0.73 eV off on average (36% of their size), mostly too low. That missed our marks, but beat predicting no change between like cases. HSE06's isotropic hyperfine couplings were a median of 22% from 9 measured ones. That missed our marks, but beat predicting no change between like cases. For SiO₂ on Si(110), the HSE06 barrier for holes from Si into amorphous SiO₂, as a mean over its interfaces, is 0.91 eV (20%) under the median of 4 laboratories' measurements. For SiO₂ on Si(110), the HSE06 barrier for electrons from the valence edge of Si into amorphous SiO₂, as a mean over its interfaces, is 0.33 eV (8%) under the median of 2 laboratories' measurements."}, {"for": ["25%: a dangling bond on Si, backed by three O, with Si₀.₇₅Ge₀.₂₅"], "about": "Plane-wave PAW DFT, with waves that fade out about a cutoff of 510 eV and end at 561, the one k-point (¼, ¼, ¼) and 0.01 eV of Gaussian smearing. The meta-GGA r²SCAN and the screened hybrid HSE06 each relaxed all the atoms, at a fixed lattice. The learned potential PET-MAD proposed the forms. Each defect is in its lowest held charge, and a group such as OH is whole unless a note says otherwise. A layer's band edges are calculated apart, in the same functional on a k-mesh, and lined up by the potential at its inner atoms. They are the bulk material's, and lack a thin layer's confinement, though a monolayer's are those of the lone sheet. A crystal's have r²SCAN's shift from spin–orbit coupling, which nothing else has, and a glass's lie in the tails of its bands. Against 10 measured activation energies of H₂'s reaction with dangling bonds and of the H's loss, with zero-point terms, HSE06 was 0.35 eV off on average (16% of their size). That missed our marks, but beat predicting no change between like cases. The others' mean misses were: HISS 0.36 eV (17%), r²SCAN 0.39 eV (18%). At the Si and Ge of a channel, its barriers counted from H₂ in the gas were on average 0.33 eV too low (21%), and its energies to free an H atom 0.48 eV too high (18%). Some of the measured barriers count from H₂ dissolved in the oxide, which could move that first error by 0.1 eV (6%) either way. Those are all in Si, SiGe, SiC or SiO₂, and no other material's, passivant's or step's energy was checked. r²SCAN's anharmonic X–H stretches were on average 2.6% from 12 measured ones, some of them on free surfaces. That failed our check, as it did no better between like cases than predicting no change. Against 10 measured levels of dangling bonds at Si and SiC under SiO₂, HSE06 was 0.58 eV off on average (28% of the gap). That failed our check, as it did no better between like cases than predicting no change. On Si its +1/0 levels were on average 0.31 eV too low (28%), and its 0/−1 levels 0.13 eV too high (12%). On SiC those of a C adatom over a second-layer C, which may not be the measured centre, were 2.01 eV too high (62%). Against 46 measured levels of main-group defects in bulk crystals, placed in the middle of such stacks' channels, HSE06 gave a value for 43, and was 0.13 eV off on average (7% of the gap). That missed our marks, but beat predicting no change between like cases. Against 24 measured levels of transition metals placed likewise, HSE06 was 0.18 eV off on average (13% of the gap). That passed our check. Against 9 measured levels in insulators, which are less surely assigned, HSE06 gave a value for 7, and was 0.54 eV off on average (8% of the insulator's calculated gap), mostly too low. That missed our marks, but beat predicting no change between like cases. Against 36 measured valence offsets at insulators, HSE06 was 0.73 eV off on average (36% of their size), mostly too low. That missed our marks, but beat predicting no change between like cases. HSE06's isotropic hyperfine couplings were a median of 22% from 9 measured ones. That missed our marks, but beat predicting no change between like cases."}], "members": [{"member": "0%: a dangling bond on Si, backed by three O, with Si", "note": "At mid-gap HSE06 has the charge +1 when bare, and 0 with the passivant. The stack was built round an H atom at this site, so a larger passivant may have less room than one that was there as the insulator grew.", "HSE06": 6.63, "HISS": 6.69, "r²SCAN": 6.88}, {"member": "25%: a dangling bond on Si, backed by three O, with Si₀.₇₅Ge₀.₂₅", "note": "At mid-gap HSE06 has the charge +1 when bare, and 0 with the passivant. The stack was built round an H atom at this site, so a larger passivant may have less room than one that was there as the insulator grew. Bare: In r²SCAN the search found a lower electronic state for charge −1, whose energy is given without a relaxation of its own.", "HSE06": 6.79, "HISS": 6.86, "r²SCAN": 7.02}], "agreement": {"margin": 0.05, "all methods": {"on_each_member's_sign": {"agree": 2, "disagree": 0}, "on_each_pair's_order": {"agree": 1, "disagree": 0}}, "HISS against HSE06": {"on_each_member's_sign": {"agree": 2, "disagree": 0}, "on_each_pair's_order": {"agree": 1, "disagree": 0}, "mean_difference": 0.065, "mean_absolute_difference_as_percent_of_the_mean_size": 1.0, "mean_absolute_difference_in_changes_between_members_as_percent_of_their_mean_size": 6.2}, "r²SCAN against HSE06": {"on_each_member's_sign": {"agree": 2, "disagree": 0}, "on_each_pair's_order": {"agree": 1, "disagree": 0}, "mean_difference": 0.24, "mean_absolute_difference_as_percent_of_the_mean_size": 3.6, "mean_absolute_difference_in_changes_between_members_as_percent_of_their_mean_size": 12.5}}}, {"quantity": "the energy that passivation takes up, in eV, with atoms exchanged with their elements and the Fermi level at mid-gap in the material that each member names", "methods_and_checks": [{"for": ["0%: a dangling bond on Si, backed by three O, with Si"], "about": "Plane-wave PAW DFT, with waves that fade out about a cutoff of 510 eV and end at 561, the one k-point (¼, ¼, ¼) and 0.01 eV of Gaussian smearing. The meta-GGA r²SCAN and the screened hybrid HSE06 each relaxed all the atoms, at a fixed lattice. The learned potential PET-MAD proposed the forms. Each defect is in its lowest held charge, and a group such as OH is whole unless a note says otherwise. A layer's band edges are calculated apart, in the same functional on a k-mesh, and lined up by the potential at its inner atoms. They are the bulk material's, and lack a thin layer's confinement, though a monolayer's are those of the lone sheet. A crystal's have r²SCAN's shift from spin–orbit coupling, which nothing else has, and a glass's lie in the tails of its bands. Against 10 measured activation energies of H₂'s reaction with dangling bonds and of the H's loss, with zero-point terms, HSE06 was 0.35 eV off on average (16% of their size). That missed our marks, but beat predicting no change between like cases. The others' mean misses were: HISS 0.36 eV (17%), r²SCAN 0.39 eV (18%). At the Si and Ge of a channel, its barriers counted from H₂ in the gas were on average 0.33 eV too low (21%), and its energies to free an H atom 0.48 eV too high (18%). Some of the measured barriers count from H₂ dissolved in the oxide, which could move that first error by 0.1 eV (6%) either way. Those are all in Si, SiGe, SiC or SiO₂, and no other material's, passivant's or step's energy was checked. r²SCAN's anharmonic X–H stretches were on average 2.6% from 12 measured ones, some of them on free surfaces. That failed our check, as it did no better between like cases than predicting no change. Against 10 measured levels of dangling bonds at Si and SiC under SiO₂, HSE06 was 0.58 eV off on average (28% of the gap). That failed our check, as it did no better between like cases than predicting no change. On Si its +1/0 levels were on average 0.31 eV too low (28%), and its 0/−1 levels 0.13 eV too high (12%). On SiC those of a C adatom over a second-layer C, which may not be the measured centre, were 2.01 eV too high (62%). Against 46 measured levels of main-group defects in bulk crystals, placed in the middle of such stacks' channels, HSE06 gave a value for 43, and was 0.13 eV off on average (7% of the gap). That missed our marks, but beat predicting no change between like cases. Against 24 measured levels of transition metals placed likewise, HSE06 was 0.18 eV off on average (13% of the gap). That passed our check. Against 9 measured levels in insulators, which are less surely assigned, HSE06 gave a value for 7, and was 0.54 eV off on average (8% of the insulator's calculated gap), mostly too low. That missed our marks, but beat predicting no change between like cases. Against 36 measured valence offsets at insulators, HSE06 was 0.73 eV off on average (36% of their size), mostly too low. That missed our marks, but beat predicting no change between like cases. HSE06's isotropic hyperfine couplings were a median of 22% from 9 measured ones. That missed our marks, but beat predicting no change between like cases. For SiO₂ on Si(110), the HSE06 barrier for holes from Si into amorphous SiO₂, as a mean over its interfaces, is 0.91 eV (20%) under the median of 4 laboratories' measurements. For SiO₂ on Si(110), the HSE06 barrier for electrons from the valence edge of Si into amorphous SiO₂, as a mean over its interfaces, is 0.33 eV (8%) under the median of 2 laboratories' measurements."}, {"for": ["25%: a dangling bond on Si, backed by three O, with Si₀.₇₅Ge₀.₂₅"], "about": "Plane-wave PAW DFT, with waves that fade out about a cutoff of 510 eV and end at 561, the one k-point (¼, ¼, ¼) and 0.01 eV of Gaussian smearing. The meta-GGA r²SCAN and the screened hybrid HSE06 each relaxed all the atoms, at a fixed lattice. The learned potential PET-MAD proposed the forms. Each defect is in its lowest held charge, and a group such as OH is whole unless a note says otherwise. A layer's band edges are calculated apart, in the same functional on a k-mesh, and lined up by the potential at its inner atoms. They are the bulk material's, and lack a thin layer's confinement, though a monolayer's are those of the lone sheet. A crystal's have r²SCAN's shift from spin–orbit coupling, which nothing else has, and a glass's lie in the tails of its bands. Against 10 measured activation energies of H₂'s reaction with dangling bonds and of the H's loss, with zero-point terms, HSE06 was 0.35 eV off on average (16% of their size). That missed our marks, but beat predicting no change between like cases. The others' mean misses were: HISS 0.36 eV (17%), r²SCAN 0.39 eV (18%). At the Si and Ge of a channel, its barriers counted from H₂ in the gas were on average 0.33 eV too low (21%), and its energies to free an H atom 0.48 eV too high (18%). Some of the measured barriers count from H₂ dissolved in the oxide, which could move that first error by 0.1 eV (6%) either way. Those are all in Si, SiGe, SiC or SiO₂, and no other material's, passivant's or step's energy was checked. r²SCAN's anharmonic X–H stretches were on average 2.6% from 12 measured ones, some of them on free surfaces. That failed our check, as it did no better between like cases than predicting no change. Against 10 measured levels of dangling bonds at Si and SiC under SiO₂, HSE06 was 0.58 eV off on average (28% of the gap). That failed our check, as it did no better between like cases than predicting no change. On Si its +1/0 levels were on average 0.31 eV too low (28%), and its 0/−1 levels 0.13 eV too high (12%). On SiC those of a C adatom over a second-layer C, which may not be the measured centre, were 2.01 eV too high (62%). Against 46 measured levels of main-group defects in bulk crystals, placed in the middle of such stacks' channels, HSE06 gave a value for 43, and was 0.13 eV off on average (7% of the gap). That missed our marks, but beat predicting no change between like cases. Against 24 measured levels of transition metals placed likewise, HSE06 was 0.18 eV off on average (13% of the gap). That passed our check. Against 9 measured levels in insulators, which are less surely assigned, HSE06 gave a value for 7, and was 0.54 eV off on average (8% of the insulator's calculated gap), mostly too low. That missed our marks, but beat predicting no change between like cases. Against 36 measured valence offsets at insulators, HSE06 was 0.73 eV off on average (36% of their size), mostly too low. That missed our marks, but beat predicting no change between like cases. HSE06's isotropic hyperfine couplings were a median of 22% from 9 measured ones. That missed our marks, but beat predicting no change between like cases."}], "members": [{"member": "0%: a dangling bond on Si, backed by three O, with Si", "note": "At mid-gap HSE06 has the charge +1 when bare, and 0 with the passivant. The stack was built round an H atom at this site, so a larger passivant may have less room than one that was there as the insulator grew.", "HSE06": -5.85, "HISS": -6.04, "r²SCAN": -6.02}, {"member": "25%: a dangling bond on Si, backed by three O, with Si₀.₇₅Ge₀.₂₅", "note": "At mid-gap HSE06 has the charge +1 when bare, and 0 with the passivant. The stack was built round an H atom at this site, so a larger passivant may have less room than one that was there as the insulator grew. Bare: In r²SCAN the search found a lower electronic state for charge −1, whose energy is given without a relaxation of its own.", "HSE06": -6.01, "HISS": -6.22, "r²SCAN": -6.17}], "agreement": {"margin": 0.05, "all methods": {"on_each_member's_sign": {"agree": 2, "disagree": 0}, "on_each_pair's_order": {"agree": 1, "disagree": 0}}, "HISS against HSE06": {"on_each_member's_sign": {"agree": 2, "disagree": 0}, "on_each_pair's_order": {"agree": 1, "disagree": 0}, "mean_difference": -0.2, "mean_absolute_difference_as_percent_of_the_mean_size": 3.4, "mean_absolute_difference_in_changes_between_members_as_percent_of_their_mean_size": 12.5}, "r²SCAN against HSE06": {"on_each_member's_sign": {"agree": 2, "disagree": 0}, "on_each_pair's_order": {"agree": 1, "disagree": 0}, "mean_difference": -0.165, "mean_absolute_difference_as_percent_of_the_mean_size": 2.8, "mean_absolute_difference_in_changes_between_members_as_percent_of_their_mean_size": 6.2}}}]}